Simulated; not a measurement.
{"formula": "Y3CuIn3Ge2", "space_group": "P-62m", "property": "relaxed structure and formation energy", "method": {"name": "r²SCAN", "program": "dft", "known_error": "On alloys and other crystals with few anions or none in our tests, it missed measured formation enthalpies by 0.05 eV per atom and volumes by 1.5% on average. Its competing phases and elements may have used any of our builds. Put on one zero, their energies agreed within 0.13 meV per atom in nine of ten, but about one magnetic run in fifty ended in another state."}, "notes": ["A learned potential took the relaxation's first steps, and DFT finished it. No distortion of lower symmetry was looked for, except any that an order of spins or orbitals brings, so the crystal may be unstable against one.", "The hull is built from a list of measured and predicted phases of these elements, in the same method. Most of those were relaxed by a learned potential and then loosely by DFT, which in a few left the potential's cell as it was.", "In our tests the cohesive energies of 22 transition metals missed by 0.4 eV per atom on average, and a compound carries its elements' errors in proportion.", "The states at the Fermi level are averaged over about 0.1 eV.", "The formation energy is relative to hcp Y (ferromagnetic in r²SCAN, unlike the real metal; the moments lower that metal by about 40 meV per Y atom), fcc Cu, tetragonal In and diamond Ge.", "Our list of phases has no other structure of this formula, so none was compared."], "values": {"formation_energy_eV_per_atom": -0.66, "energy_above_hull_meV_per_atom": 47, "cohesive_energy_eV_per_atom": 4.13, "band_gap_eV": 0.0, "states_at_fermi_level_per_eV_per_atom": 0.41, "unenhanced_sommerfeld_coefficient_mJ_per_K2_per_mol_of_atoms": 0.96, "density_g_per_cm3": 6.88, "volume_Å3_per_atom": 22.0, "magnetic_order": "none", "dimensions_of_bonding": 3, "is_polar": false, "nearest_neighbours_Å": {"Cu–In": 2.76, "In–Ge": 2.85, "Y–Cu": 2.96}, "neighbours": {"Y": "1 Cu at 2.96 Å, 4 Ge at 3.08 Å and 6 In (4 at 3.33 and 2 at 3.37 Å)", "Cu": "6 In at 2.76 Å and 3 Y at 2.96 Å", "In": "2 Cu at 2.76 Å, 2 Ge at 2.85 Å, 2 In at 3.08 Å and 6 Y (4 at 3.33 and 2 at 3.37 Å)", "Ge": "3 In at 2.85 Å and 6 Y at 3.08 Å"}, "shortest_distances_of_other_pairs_Å": {"Y–Y": 3.89}, "lowest_mixture_of_other_formulas": [{"formula": "YIn3", "space_group": "Pm-3m", "share_of_atoms": 0.444, "formation_energy_eV_per_atom": -0.528, "structure_is_from": "the Materials Project"}, {"formula": "YCuGe", "space_group": "P6_3/mmc", "share_of_atoms": 0.333, "formation_energy_eV_per_atom": -0.766, "structure_is_by_analogy": true}, {"formula": "YGe", "space_group": "Cmcm", "share_of_atoms": 0.222, "formation_energy_eV_per_atom": -0.977, "structure_is_from": "the Materials Project"}], "energy_above_that_mixture_meV_per_atom": 47}, "structure": {"cell": {"a": 7.367, "c": 4.212}, "sites": [["Y", "3f", 0.4016, 0, 0], ["Cu", "1a", 0, 0, 0], ["In", "3g", 0.7584, 0, 0.5], ["Ge", "2d", "1/3", "2/3", 0.5]], "relaxed_in": "r²SCAN", "before_relaxation": {"source": "a calculated one from the Alexandria database", "space_group": "P-62m", "cell": {"a": 7.424, "c": 4.234}, "sites": [["Y", "3f", 0.4019, 0, 0], ["Cu", "1a", 0, 0, 0], ["In", "3g", 0.7573, 0, 0.5], ["Ge", "2d", "1/3", "2/3", 0.5]]}}, "notes_on_the_results": {"notes": ["No lower state came from starting with parallel or opposed spins."]}, "run_times": {"relaxation_and_ground_state": ["The learned potential PET-MAD, first guess at the structure, which DFT may not use (9 atoms): 15 s on 4 vCPUs (AMD EPYC).", "r²SCAN single point, 10 runs (9 atoms): from 10 s to 35 s (both of those: 225 k-points, spin-polarised, light settings) on 4 vCPUs (AMD EPYC), summing to 2.9 min.", "r²SCAN single point, 4 runs (18 atoms, spin-polarised, light settings): from 11 s (5×5×5 k-mesh) to 34 s (180 k-points) on 16 vCPUs (AMD EPYC), summing to 97 s.", "r²SCAN relaxation (9 atoms, 225 k-points, 4 steps): 11 s on 4 vCPUs (AMD EPYC).", "r²SCAN relaxation (9 atoms, 588 k-points, 3 steps): 14 s on 16 vCPUs (AMD EPYC).", "r²SCAN single point with band energies (9 atoms, 270 k-points, bands at 120 k-points): 12 s on 16 vCPUs (AMD EPYC).", "Together these used 46 vCPU-minutes."]}}